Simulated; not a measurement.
{"formula": "SrCaHf2O6", "space_group": "Imm2", "property": "electronic permittivity and Born charges", "method": {"name": "HSE06 perturbation theory, with the ions held, on the structure from r²SCAN", "program": "dft", "known_error": "In our tests of HSE06 on 19 crystals without moments, the electronic permittivity was typically 2% from the measured one, and at worst 35% too low."}, "notes": ["The indices and the reflectance, at normal incidence, hold well below the gap and above the vibrations, and the polarisability is by Clausius and Mossotti's relation. A single permittivity is a mean over directions, and the single index and the reflectance follow from the mean electronic permittivity. The principal indices are listed lowest first, and the birefringence is their spread.", "Tensors have x along a and y in the plane of a and b, and a Born tensor is that of the atom at its site's listed position, with a row for each direction of the field. An element's sites are numbered in the structure's order.", "The structure's stability wasn't tested in HSE06.", "The values leave out spin–orbit coupling.", "The remaining notes are on the crystal's structure and ground state.", "The gap in r²SCAN is typically 20 to 30% too narrow, by our tests."], "values": {"electronic_permittivity": 3.86, "refractive_index": 1.97, "principal_refractive_indices": [1.961, 1.964, 1.972], "birefringence": 0.01, "reflectance_below_the_gap": 0.106, "electronic_polarisability_Å3_per_formula_unit": 15.5, "electronic_permittivity_tensor": [[3.85, 0, 0], [0, 3.86, 0], [0, 0, 3.89]], "born_charges_e": [{"site": "Sr", "mean": 2.49, "tensor": [[2.45, 0, 0], [0, 2.34, 0], [0, 0, 2.66]]}, {"site": "Ca", "mean": 2.45, "tensor": [[2.48, 0, 0], [0, 2.37, 0], [0, 0, 2.49]]}, {"site": "Hf", "mean": 5.46, "tensor": [[5.37, 0, 0], [0, 5.55, 0.27], [0, -0.54, 5.47]]}, {"site": "O1", "mean": -2.67, "tensor": [[-1.66, 0, 0], [0, -4.3, 0], [0, 0, -2.07]]}, {"site": "O2", "mean": -2.62, "tensor": [[-1.74, 0, 0], [0, -4.09, 0], [0, 0, -2.03]]}, {"site": "O3", "mean": -2.64, "tensor": [[-3.07, 0.01, 1.22], [-0.01, -1.85, 0.02], [1.16, -0.03, -3.0]]}]}, "structure": {"cell": {"a": 5.761, "b": 8.043, "c": 5.729}, "sites": [["Sr", "2a", 0, 0, 0], ["Ca", "2b", 0, 0.5, 0.0335], ["Hf", "4d", 0, 0.2501, 0.5109], ["O", "2a", 0, 0, 0.4262], ["O", "2b", 0, 0.5, 0.618], ["O", "8e", 0.2414, 0.303, 0.2502]], "relaxed_in": "r²SCAN", "starting_structure": "a calculated one, made by putting other elements into a structure from the Materials Project or the Crystallography Open Database and relaxing it with the learned potential PET-OMat"}, "ground_state": {"method": "r²SCAN", "program": "dft", "energy_above_hull_meV_per_atom": 20, "magnetic_order": "none"}, "run_times": {"this_property": ["HSE06 single point (10 atoms, 3×3×3 k-mesh): 11 s on 16 vCPUs (AMD EPYC).", "HSE06 DFPT permittivity and Born charges with their ground state (10 atoms, 3×3×3 k-mesh, further k-points of its own for the field's response): 32 s on 16 vCPUs (AMD EPYC).", "Together these used 11 vCPU-minutes."]}}